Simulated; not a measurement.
{"material": "Nb on AlAs(001)", "family": "semiconductors under one contact", "design": {"semiconductor": "AlAs", "face": "(001)", "contact": "Nb"}, "name": "Nb on AlAs(001)", "semiconductor": "AlAs", "semiconductor_face": "(001)", "contact": "Nb", "contact_structure": "bcc", "contact_space_group": "Im-3m", "spin": "none, so any magnetic order is left out", "terminating_element": null, "segregated_element": null, "method": "Periodic cells of alternating semiconductor and contact, each with two interfaces and its own orientation of the contact, which takes the strain. The learned potential PET-MAD chose each cell's endings and arrangement. Our DFT code then relaxed all but the semiconductor's middle in r²SCAN (PAW, 480 eV). A barrier joins r²SCAN's Fermi level to the bulk's HSE06 band edges through the electrostatic potential in that middle, with spin–orbit coupling in the valence edge. It and the interface energy are means of the cell's two interfaces. The interface energy is against the bulk semiconductor and the strained contact, whose strain energy is the learned potential's, at the chemical potentials given, and against the pure element for any added atoms. A relaxation has settled once its forces are under 0.12 eV/Å and the next step promises under 0.03 eV, or once they are under 0.35 eV/Å and two steps have gained under 0.03 eV.", "check_against_measurements": {"summary": "The calculated electron barriers were compared with 84 published values, for cleanly laid metals and a few silicides on 16 semiconductors, and their difference between two semiconductors under one contact was 0.42 eV off (root mean square), or 0.38 eV without two partly finished cases. Diamond, SiC, GaN and ZnO were then set aside, as their barriers had been 0.6 to 1.2 eV off in separate checks of changing the contact, and on the other eleven it was 0.30 eV off, against 0.58 eV for predicting none, with barriers that were 0.16 eV too low on average, and nearly 0.4 eV on ZnS, ZnTe and CdTe. The difference between two contacts on one III–V crystal was worse than predicting none, and so was that between two nitrides or other such compounds on Si or Ge. On Ge, counting a later comparison, six of the seven contacts that were calculated under 0.35 eV measure 0.49 to 0.60. The ordered alloys, InAs, GaSb, AlSb, AlP, BP, BAs, BeTe, CdSe, the polar faces of CdS, compound contacts on any of these but Si and Ge, hole barriers, interface energies and the effect of changing the face are unchecked.", "properties": {"electron barrier": {"bar": "missed, with an error in a change of 0.42 eV, against a bar of 0.40 and 1.50 for predicting no change, once two partly finished cases are counted", "least_change_taken_as_resolved": "0.45 eV"}}, "failed": {"a barrier's change between two contacts on one III–V crystal": "an error in a change of 0.22 eV, against a bar of 0.40 and 0.17 for predicting no change", "a barrier's change between two nitrides or other such compounds on Si or Ge": "an error in a change of 0.36 eV, against a bar of 0.40 and 0.26 for predicting no change"}}, "notes": ["arsenic's chemical potential is against its layers as r²SCAN relaxed them, which lie much further apart than in grey arsenic", "every interface is clean and at 0 K; the search lets the outer 3 to 4 Å of each crystal mix, which for a reactive metal can take up most or all of the contact, as that may be only 11 Å thick", "the search is short and can miss the lowest arrangement, and the barriers have no image lowering or band bending", "the k-mesh is shifted to leave out the zone's centre, so states at a band's very edge aren't sampled; a negative barrier means that the Fermi level lies in the band, and its size is rough", "VASP supplied the band edges' small steps from the k-mesh to the true extrema, and the spin–orbit shift"], "caution": "Some of these results are doubtful; see the notes after them.", "electron_barrier_eV": 0.88, "hole_barrier_eV": 1.11, "hse06_band_gap_eV": 1.99, "interface_energy_J_per_m2": 0.63, "values_are": "means over the cells", "cells_without_a_result": 0, "barrier_standard_error_eV": 0.09, "barrier_standard_error_is": "from these cells' scatter", "chemical_potentials_against_the_elements_eV": {"Al": -0.63, "As": -0.63, "Nb": 0.0}, "cells": [{"contact_face": "(110)", "contact_strains_percent": [5.3, -0.8], "area_angstrom2": 48.3, "formula": "Al24As29Nb36", "electron_barrier_eV": 0.66, "hole_barrier_eV": 1.33, "interface_energy_J_per_m2": 0.52, "rough_electron_barriers_at_the_semiconductors_upper_and_lower_faces_from_the_field_in_its_middle_eV": [0.39, 0.93], "k_mesh": [6, 4, 1], "largest_force_eV_per_angstrom": 0.098, "relaxation_settled": true, "thickest_mixed_layer_angstrom": 2.5, "contact_atoms": 36, "contact_atoms_over_3.6_angstrom_from_the_semiconductors": 16, "structure_from_the_learned_potential": {"lattice_angstrom": [[4.014, 4.014, 0.0], [-8.028, 4.014, 0.0], [-4.311, 1.16, 38.365]], "species": ["Nb", "Nb", "Nb", "Nb", "Nb", "Nb", "As", "Nb", "Nb", "Nb", "Nb", "Nb", "Nb", "As", "As", "As", "Al", "Al", "Al", "As", "As", "As", "Al", "Al", "Al", "As", "As", "As", "Al", "Al", "Al", "As", "As", "As", "Al", "Al", "Al", "As", "As", "As", "Al", "Al", "Al", "As", "As", "As", "Al", "Al", "Al", "As", "As", "As", "Al", "Al", "Al", "As", "As", "As", "Al", "Al", "Al", "As", "Nb", "As", "As", "Nb", "Nb", "Nb", "Nb", "Nb", "As", "Nb", "Nb", "Nb", "Nb", "Nb", "Nb", "Nb", "Nb", "Nb", "Nb", "Nb", "Nb", "Nb", "Nb", "Nb", "Nb", "Nb", "Nb"], "cartesian_positions_angstrom": [[-5.59, 4.905, -15.757], [-3.533, 6.82, -15.674], [-0.843, 5.436, -15.662], [-0.212, 2.183, -15.592], [-2.865, 3.469, -15.572], [1.816, 4.166, -15.52], [-5.256, 3.233, -13.786], [-3.218, 5.168, -13.43], [0.103, 0.279, -13.318], [2.072, 2.36, -13.299], [-0.467, 3.968, -13.183], [-2.372, 1.952, -13.17], [-5.818, 3.922, -11.364], [0.024, 2.02, -11.34], [-4.095, 6.392, -11.257], [-0.036, 5.868, -11.145], [-2.16, 4.622, -10.957], [-2.008, 1.865, -9.801], [1.943, 2.073, -9.679], [-6.008, 3.887, -8.62], [-2.048, 3.982, -8.585], [2.034, 4.011, -8.329], [-4.056, 4.017, -7.168], [-0.065, 4.045, -7.084], [-7.916, 3.995, -7.075], [-3.999, 5.993, -5.685], [-0.002, 2.014, -5.688], [-4.028, 2.036, -5.689], [-2.007, 2.007, -4.257], [-2.007, 6.021, -4.257], [2.007, 2.007, -4.257], [-2.007, 4.014, -2.838], [-6.021, 4.014, -2.838], [2.007, 4.014, -2.838], [0.0, 0.0, -1.419], [0.0, 4.014, -1.419], [-4.014, 4.014, -1.419], [0.0, 2.007, 0.0], [-4.014, 2.007, 0.0], [-4.014, 6.021, 0.0], [-2.007, 6.021, 1.419], [2.007, 2.007, 1.419], [-2.007, 2.007, 1.419], [-6.021, 4.014, 2.838], [2.007, 4.014, 2.838], [-2.007, 4.014, 2.838], [0.0, 4.014, 4.257], [-4.014, 4.014, 4.257], [0.0, 0.0, 4.257], [-4.019, 2.005, 5.708], [-4.032, 6.012, 5.69], [0.027, 2.017, 5.697], [-1.983, 2.007, 7.077], [-2.037, 6.02, 7.088], [-6.008, 6.026, 7.132], [-2.023, 4.006, 8.515], [-6.156, 3.982, 8.547], [2.146, 4.057, 8.552], [0.118, 4.014, 9.811], [-4.162, 3.936, 9.851], [0.005, 0.04, 10.202], [-4.043, 5.845, 11.397], [-2.033, 3.95, 11.479], [0.164, 2.216, 11.494], [0.022, 5.962, 11.51], [-1.808, 2.05, 13.445], [2.556, 2.618, 13.495], [-4.493, 3.692, 13.5], [0.126, 4.155, 13.518], [-2.463, 5.609, 13.553], [-7.247, 4.441, 13.918], [2.494, 4.356, 15.739], [-2.166, 3.732, 15.791], [0.481, 2.372, 15.808], [-0.148, 5.758, 15.814], [-4.893, 5.046, 15.832], [-2.849, 6.959, 15.995], [-1.821, 1.988, 18.066], [-7.214, 4.68, 18.155], [-4.518, 3.319, 18.134], [0.177, 4.022, 18.136], [-5.2, 6.669, 18.108], [-2.492, 5.294, 18.186], [2.52, 4.312, 20.411], [-2.843, 6.992, 20.5], [-0.16, 5.666, 20.438], [0.514, 2.304, 20.432], [-4.847, 4.962, 20.426], [-2.186, 3.692, 20.4]]}, "structure_relaxed_in_r2scan": {"lattice_angstrom": [[4.014, 4.014, 0.0], [-8.028, 4.014, 0.0], [-4.327, 1.165, 38.281]], "species": ["Nb", "Nb", "Nb", "Nb", "Nb", "Nb", "As", "Nb", "Nb", "Nb", "Nb", "Nb", "Nb", "As", "As", "As", "Al", "Al", "Al", "As", "As", "As", "Al", "Al", "Al", "As", "As", "As", "Al", "Al", "Al", "As", "As", "As", "Al", "Al", "Al", "As", "As", "As", "Al", "Al", "Al", "As", "As", "As", "Al", "Al", "Al", "As", "As", "As", "Al", "Al", "Al", "As", "As", "As", "Al", "Al", "Al", "As", "Nb", "As", "As", "Nb", "Nb", "Nb", "Nb", "Nb", "As", "Nb", "Nb", "Nb", "Nb", "Nb", "Nb", "Nb", "Nb", "Nb", "Nb", "Nb", "Nb", "Nb", "Nb", "Nb", "Nb", "Nb", "Nb"], "cartesian_positions_angstrom": [[-5.575, 4.905, -15.736], [-3.54, 6.833, -15.666], [-0.844, 5.422, -15.615], [-0.243, 2.204, -15.591], [-2.866, 3.474, -15.58], [1.815, 4.142, -15.506], [-5.307, 3.188, -13.774], [-3.277, 5.128, -13.443], [0.082, 0.303, -13.31], [2.072, 2.401, -13.318], [-0.487, 3.971, -13.157], [-2.409, 1.957, -13.153], [-5.786, 3.965, -11.376], [0.035, 2.02, -11.342], [-4.076, 6.381, -11.265], [-0.034, 5.836, -11.104], [-2.199, 4.632, -10.937], [-1.989, 1.869, -9.806], [1.979, 2.095, -9.676], [-6.006, 3.897, -8.616], [-2.045, 3.98, -8.565], [2.04, 4.023, -8.319], [-4.055, 4.011, -7.167], [-0.064, 4.043, -7.086], [-7.907, 4.005, -7.075], [-3.997, 5.997, -5.678], [-0.001, 2.019, -5.674], [-4.028, 2.034, -5.676], [-2.007, 2.007, -4.257], [-2.007, 6.021, -4.257], [2.007, 2.007, -4.257], [-2.007, 4.014, -2.838], [-6.021, 4.014, -2.838], [2.007, 4.014, -2.838], [0.0, 0.0, -1.419], [0.0, 4.014, -1.419], [-4.014, 4.014, -1.419], [0.0, 2.007, 0.0], [-4.014, 2.007, 0.0], [-4.014, 6.021, 0.0], [-2.007, 6.021, 1.419], [2.007, 2.007, 1.419], [-2.007, 2.007, 1.419], [-6.021, 4.014, 2.838], [2.007, 4.014, 2.838], [-2.007, 4.014, 2.838], [0.0, 4.014, 4.257], [-4.014, 4.014, 4.257], [0.0, 0.0, 4.257], [-4.016, 2.006, 5.699], [-4.029, 6.013, 5.682], [0.028, 2.017, 5.687], [-1.979, 2.015, 7.091], [-2.034, 6.016, 7.104], [-6.008, 6.023, 7.146], [-2.017, 4.008, 8.523], [-6.169, 3.985, 8.55], [2.159, 4.056, 8.543], [0.149, 4.046, 9.826], [-4.174, 3.924, 9.85], [-0.008, 0.041, 10.233], [-4.052, 5.818, 11.416], [-2.021, 3.961, 11.44], [0.164, 2.231, 11.482], [0.024, 5.977, 11.512], [-1.813, 2.029, 13.428], [2.507, 2.63, 13.488], [-4.49, 3.675, 13.524], [0.105, 4.174, 13.517], [-2.478, 5.625, 13.562], [-7.26, 4.418, 13.926], [2.488, 4.373, 15.746], [-2.165, 3.718, 15.774], [0.504, 2.374, 15.815], [-0.137, 5.723, 15.824], [-4.884, 5.035, 15.843], [-2.831, 6.95, 15.997], [-1.824, 1.996, 18.043], [-7.224, 4.658, 18.14], [-4.51, 3.302, 18.091], [0.182, 4.016, 18.102], [-5.217, 6.655, 18.105], [-2.476, 5.281, 18.152], [2.521, 4.313, 20.362], [-2.84, 6.997, 20.46], [-0.169, 5.667, 20.379], [0.518, 2.308, 20.377], [-4.844, 4.965, 20.384], [-2.208, 3.685, 20.356]]}}, {"contact_face": "(211)", "contact_strains_percent": [1.3, -0.8], "area_angstrom2": 80.6, "formula": "Al39As45Nb58", "electron_barrier_eV": 1.09, "hole_barrier_eV": 0.91, "interface_energy_J_per_m2": 0.63, "k_mesh": [6, 2, 1], "largest_force_eV_per_angstrom": 0.06, "relaxation_settled": true, "thickest_mixed_layer_angstrom": 1.7, "contact_atoms": 58, "contact_atoms_over_3.6_angstrom_from_the_semiconductors": 28, "structure_from_the_learned_potential": {"lattice_angstrom": [[4.014, 4.014, 0.0], [-12.041, 8.028, 0.0], [-6.589, 3.218, 36.806]], "species": ["Nb", "Nb", "Nb", "Nb", "Nb", "Nb", "Nb", "Nb", "Nb", "Nb", "Nb", "Nb", "As", "As", "Nb", "Nb", "Nb", "Nb", "As", "As", "As", "Nb", "Al", "Al", "Al", "Al", "As", "As", "As", "As", "As", "Al", "Al", "Al", "Al", "Al", "As", "As", "As", "As", "As", "Al", "Al", "Al", "Al", "Al", "As", "As", "As", "As", "As", "Al", "Al", "Al", "Al", "Al", "As", "As", "As", "As", "As", "Al", "Al", "Al", "Al", "Al", "As", "As", "As", "As", "As", "Al", "Al", "Al", "Al", "Al", "As", "As", "As", "As", "As", "Al", "Al", "Al", "Al", "Al", "As", "As", "As", "As", "As", "Al", "Al", "Al", "Al", "Al", "Nb", "As", "As", "As", "Nb", "Nb", "Nb", "Nb", "As", "As", "Nb", "Nb", "Nb", "Nb", "Nb", "Nb", "Nb", "Nb", "Nb", "Nb", "Nb", "Nb", "Nb", "Nb", "Nb", "Nb", "Nb", "Nb", "Nb", "Nb", "Nb", "Nb", "Nb", "Nb", "Nb", "Nb", "Nb", "Nb", "Nb", "Nb", "Nb", "Nb", "Nb", "Nb", "Nb", "Nb"], "cartesian_positions_angstrom": [[-7.222, 6.478, -14.854], [-3.921, 3.204, -14.834], [3.319, 3.756, -14.738], [1.368, 1.697, -14.728], [-5.254, 8.442, -14.684], [-1.944, 5.168, -14.681], [-6.3, 10.712, -13.469], [0.31, 4.223, -13.432], [-1.657, 2.153, -13.37], [-8.331, 8.681, -13.369], [-4.995, 5.376, -13.24], [-2.994, 7.38, -13.211], [-7.87, 5.88, -12.422], [-0.443, 6.703, -12.304], [2.55, 3.091, -12.145], [0.676, 0.908, -12.162], [-5.843, 7.899, -12.02], [-2.414, 4.524, -11.714], [-7.385, 10.02, -11.149], [-0.185, 3.104, -11.115], [-4.044, 6.365, -10.932], [-2.545, 1.751, -10.653], [-6.551, 6.084, -9.828], [-9.846, 9.936, -9.772], [-5.296, 9.958, -9.631], [-1.137, 5.995, -9.602], [-2.213, 3.806, -8.782], [2.069, 4.066, -8.621], [-2.021, 8.037, -8.538], [-9.978, 7.975, -8.407], [-6.015, 7.999, -8.351], [-0.054, 3.991, -7.301], [-4.036, 4.051, -7.131], [3.982, 4.05, -7.091], [-3.971, 7.95, -7.049], [-8.004, 8.072, -6.967], [-0.009, 2.06, -5.719], [-8.021, 5.992, -5.668], [-8.033, 10.097, -5.64], [-0.022, 5.991, -5.768], [-3.997, 5.982, -5.637], [-6.021, 10.034, -4.257], [-2.007, 6.021, -4.257], [-6.021, 6.021, -4.257], [-10.034, 10.034, -4.257], [-2.007, 2.007, -4.257], [-10.034, 8.028, -2.838], [-2.007, 8.028, -2.838], [-6.021, 8.028, -2.838], [2.007, 4.014, -2.838], [-2.007, 4.014, -2.838], [-4.014, 8.028, -1.419], [0.0, 4.014, -1.419], [-4.014, 4.014, -1.419], [-8.028, 8.028, -1.419], [4.014, 4.014, -1.419], [-8.028, 6.021, 0.0], [0.0, 6.021, 0.0], [-4.014, 6.021, 0.0], [-8.028, 10.034, 0.0], [0.0, 2.007, 0.0], [-2.007, 6.021, 1.419], [2.007, 2.007, 1.419], [-2.007, 2.007, 1.419], [-6.021, 6.021, 1.419], [-6.021, 10.034, 1.419], [-2.007, 8.028, 2.838], [2.007, 4.014, 2.838], [-2.007, 4.014, 2.838], [-6.021, 8.028, 2.838], [-10.034, 8.028, 2.838], [0.0, 4.014, 4.257], [-8.028, 8.028, 4.257], [4.014, 4.014, 4.257], [-4.014, 4.014, 4.257], [-4.014, 8.028, 4.257], [-0.034, 6.031, 5.696], [-8.021, 10.03, 5.63], [0.013, 2.013, 5.696], [-4.007, 5.999, 5.68], [-8.023, 6.031, 5.712], [-2.028, 2.003, 7.089], [-6.072, 10.126, 7.091], [-9.972, 9.993, 7.089], [-5.985, 6.024, 7.118], [-2.036, 6.006, 7.139], [-6.02, 8.086, 8.422], [2.117, 3.985, 8.426], [-1.949, 4.012, 8.599], [-2.098, 8.007, 8.598], [-10.106, 8.055, 8.622], [0.173, 3.307, 9.759], [-8.0, 7.616, 9.788], [-4.255, 8.921, 9.916], [-3.965, 3.848, 9.971], [-0.085, 0.688, 10.073], [-2.353, 7.558, 11.351], [-4.794, 5.836, 11.407], [1.237, 4.791, 11.553], [-7.471, 9.279, 11.55], [-7.405, 6.05, 12.317], [3.106, 3.217, 12.514], [-5.36, 8.097, 12.544], [-0.086, 6.76, 12.601], [1.098, 1.199, 12.831], [-2.014, 4.708, 12.904], [-6.479, 10.436, 13.805], [0.288, 3.699, 13.844], [-1.73, 1.701, 13.849], [-8.484, 8.37, 13.851], [-3.117, 7.036, 13.928], [-5.176, 5.02, 13.96], [-4.184, 9.429, 15.185], [-6.148, 7.372, 15.18], [2.533, 2.647, 15.191], [-0.8, 6.005, 15.258], [-2.819, 3.972, 15.339], [0.481, 0.612, 15.326], [-3.848, 6.36, 16.601], [-7.197, 9.691, 16.566], [1.532, 4.986, 16.571], [-5.856, 4.335, 16.644], [-9.197, 7.684, 16.599], [-0.471, 2.987, 16.602], [-4.849, 8.7, 17.957], [3.846, 3.985, 18.014], [-3.516, 3.315, 18.019], [-6.853, 6.695, 17.96], [1.854, 1.985, 17.978], [-1.502, 5.321, 17.971], [-9.849, 7.046, 19.302], [-1.13, 2.316, 19.305], [-4.547, 5.665, 19.355], [-7.852, 9.045, 19.334], [0.869, 4.311, 19.346], [-2.538, 7.67, 19.338], [1.206, 1.326, 20.795], [-2.167, 4.63, 20.7], [-5.543, 8.046, 20.66], [3.194, 3.326, 20.753], [-0.161, 6.638, 20.659], [-7.548, 6.048, 20.742]]}, "structure_relaxed_in_r2scan": {"lattice_angstrom": [[4.014, 4.014, 0.0], [-12.041, 8.028, 0.0], [-6.712, 3.14, 36.659]], "species": ["Nb", "Nb", "Nb", "Nb", "Nb", "Nb", "Nb", "Nb", "Nb", "Nb", "Nb", "Nb", "As", "As", "Nb", "Nb", "Nb", "Nb", "As", "As", "As", "Nb", "Al", "Al", "Al", "Al", "As", "As", "As", "As", "As", "Al", "Al", "Al", "Al", "Al", "As", "As", "As", "As", "As", "Al", "Al", "Al", "Al", "Al", "As", "As", "As", "As", "As", "Al", "Al", "Al", "Al", "Al", "As", "As", "As", "As", "As", "Al", "Al", "Al", "Al", "Al", "As", "As", "As", "As", "As", "Al", "Al", "Al", "Al", "Al", "As", "As", "As", "As", "As", "Al", "Al", "Al", "Al", "Al", "As", "As", "As", "As", "As", "Al", "Al", "Al", "Al", "Al", "Nb", "As", "As", "As", "Nb", "Nb", "Nb", "Nb", "As", "As", "Nb", "Nb", "Nb", "Nb", "Nb", "Nb", "Nb", "Nb", "Nb", "Nb", "Nb", "Nb", "Nb", "Nb", "Nb", "Nb", "Nb", "Nb", "Nb", "Nb", "Nb", "Nb", "Nb", "Nb", "Nb", "Nb", "Nb", "Nb", "Nb", "Nb", "Nb", "Nb", "Nb", "Nb", "Nb", "Nb"], "cartesian_positions_angstrom": [[-7.162, 6.588, -14.747], [-3.834, 3.287, -14.761], [3.402, 3.84, -14.714], [1.43, 1.808, -14.731], [-5.19, 8.56, -14.659], [-1.883, 5.27, -14.658], [-6.234, 10.824, -13.394], [0.385, 4.243, -13.441], [-1.627, 2.193, -13.327], [-8.269, 8.795, -13.318], [-4.936, 5.477, -13.222], [-2.976, 7.462, -13.18], [-7.78, 5.974, -12.31], [-0.463, 6.681, -12.299], [2.615, 3.138, -12.079], [0.726, 1.033, -12.094], [-5.767, 7.97, -11.853], [-2.448, 4.528, -11.766], [-7.337, 10.07, -11.083], [-0.14, 3.235, -11.065], [-3.993, 6.376, -10.876], [-2.647, 1.743, -10.63], [-6.66, 6.034, -9.811], [-9.746, 9.9, -9.725], [-5.298, 9.966, -9.557], [-1.277, 6.008, -9.593], [-2.208, 3.8, -8.747], [2.103, 4.072, -8.646], [-2.013, 8.048, -8.498], [-9.99, 7.967, -8.342], [-6.052, 7.96, -8.376], [-0.039, 3.974, -7.323], [-4.02, 4.04, -7.106], [3.971, 4.069, -7.066], [-3.991, 7.938, -7.066], [-8.006, 8.056, -6.944], [-0.006, 2.075, -5.702], [-8.025, 5.97, -5.656], [-8.031, 10.096, -5.633], [-0.017, 5.971, -5.76], [-4.002, 5.985, -5.632], [-6.021, 10.034, -4.257], [-2.007, 6.021, -4.257], [-6.021, 6.021, -4.257], [-10.034, 10.034, -4.257], [-2.007, 2.007, -4.257], [-10.034, 8.028, -2.838], [-2.007, 8.028, -2.838], [-6.021, 8.028, -2.838], [2.007, 4.014, -2.838], [-2.007, 4.014, -2.838], [-4.014, 8.028, -1.419], [0.0, 4.014, -1.419], [-4.014, 4.014, -1.419], [-8.028, 8.028, -1.419], [4.014, 4.014, -1.419], [-8.028, 6.021, 0.0], [0.0, 6.021, 0.0], [-4.014, 6.021, 0.0], [-8.028, 10.034, 0.0], [0.0, 2.007, 0.0], [-2.007, 6.021, 1.419], [2.007, 2.007, 1.419], [-2.007, 2.007, 1.419], [-6.021, 6.021, 1.419], [-6.021, 10.034, 1.419], [-2.007, 8.028, 2.838], [2.007, 4.014, 2.838], [-2.007, 4.014, 2.838], [-6.021, 8.028, 2.838], [-10.034, 8.028, 2.838], [0.0, 4.014, 4.257], [-8.028, 8.028, 4.257], [4.014, 4.014, 4.257], [-4.014, 4.014, 4.257], [-4.014, 8.028, 4.257], [-0.028, 6.032, 5.692], [-8.017, 10.028, 5.623], [0.016, 2.01, 5.684], [-3.994, 6.004, 5.673], [-8.02, 6.028, 5.708], [-2.019, 1.99, 7.084], [-6.071, 10.106, 7.084], [-9.971, 9.984, 7.08], [-5.971, 6.02, 7.102], [-2.031, 6.0, 7.138], [-6.003, 8.067, 8.421], [2.12, 3.974, 8.417], [-1.934, 4.004, 8.573], [-2.095, 8.012, 8.602], [-10.109, 8.04, 8.606], [0.172, 3.298, 9.778], [-7.992, 7.643, 9.789], [-4.238, 8.925, 9.895], [-3.925, 3.84, 9.955], [-0.08, 0.665, 10.056], [-2.355, 7.515, 11.324], [-4.725, 5.796, 11.453], [1.261, 4.838, 11.513], [-7.47, 9.338, 11.509], [-7.421, 6.052, 12.343], [3.103, 3.24, 12.484], [-5.38, 8.119, 12.472], [-0.082, 6.791, 12.586], [1.102, 1.222, 12.777], [-1.998, 4.766, 12.88], [-6.497, 10.429, 13.784], [0.296, 3.708, 13.825], [-1.731, 1.702, 13.832], [-8.501, 8.362, 13.846], [-3.145, 7.042, 13.901], [-5.21, 5.018, 13.972], [-4.215, 9.435, 15.174], [-6.199, 7.398, 15.191], [2.515, 2.658, 15.193], [-0.813, 6.016, 15.238], [-2.834, 3.98, 15.295], [0.473, 0.61, 15.261], [-3.877, 6.382, 16.571], [-7.234, 9.69, 16.534], [1.522, 4.996, 16.571], [-5.869, 4.362, 16.595], [-9.232, 7.687, 16.567], [-0.492, 2.982, 16.582], [-4.903, 8.729, 17.915], [3.815, 4.014, 17.952], [-3.534, 3.348, 17.962], [-6.917, 6.713, 17.906], [1.805, 2.005, 17.949], [-1.531, 5.337, 17.915], [-9.926, 7.064, 19.24], [-1.182, 2.34, 19.258], [-4.594, 5.704, 19.257], [-7.921, 9.069, 19.266], [0.815, 4.35, 19.271], [-2.583, 7.707, 19.24], [1.147, 1.372, 20.688], [-2.211, 4.684, 20.613], [-5.593, 8.068, 20.578], [3.147, 3.389, 20.65], [-0.211, 6.69, 20.58], [-7.626, 6.069, 20.638]]}}, {"contact_face": "(211)", "contact_strains_percent": [4.6, -3.9], "area_angstrom2": 80.6, "formula": "Al40As45Nb57", "electron_barrier_eV": 0.9, "hole_barrier_eV": 1.1, "interface_energy_J_per_m2": 0.64, "k_mesh": [4, 4, 1], "largest_force_eV_per_angstrom": 0.113, "relaxation_settled": true, "thickest_mixed_layer_angstrom": 1.6, "contact_atoms": 57, "contact_atoms_over_3.6_angstrom_from_the_semiconductors": 29, "structure_from_the_learned_potential": {"lattice_angstrom": [[4.014, 8.028, 0.0], [-8.028, 4.014, 0.0], [3.118, 2.029, 36.575]], "species": ["Nb", "Nb", "Nb", "Nb", "Nb", "Nb", "Nb", "Nb", "Nb", "Nb", "Nb", "Nb", "As", "Nb", "As", "As", "Nb", "Nb", "As", "As", "Nb", "Al", "Al", "Al", "Al", "As", "As", "As", "As", "As", "Al", "Al", "Al", "Al", "Al", "As", "As", "As", "As", "As", "Al", "Al", "Al", "Al", "Al", "As", "As", "As", "As", "As", "Al", "Al", "Al", "Al", "Al", "As", "As", "As", "As", "As", "Al", "Al", "Al", "Al", "Al", "As", "As", "As", "As", "As", "Al", "Al", "Al", "Al", "Al", "As", "As", "As", "As", "As", "Al", "Al", "Al", "Al", "Al", "As", "As", "As", "As", "As", "Al", "Al", "Al", "Al", "Al", "Al", "As", "As", "As", "As", "Nb", "Nb", "Nb", "Nb", "Nb", "As", "Nb", "Nb", "Nb", "Nb", "Nb", "Nb", "Nb", "Nb", "Nb", "Nb", "Nb", "Nb", "Nb", "Nb", "Nb", "Nb", "Nb", "Nb", "Nb", "Nb", "Nb", "Nb", "Nb", "Nb", "Nb", "Nb", "Nb", "Nb", "Nb", "Nb", "Nb", "Nb", "Nb", "Nb", "Nb", "Nb"], "cartesian_positions_angstrom": [[0.718, 1.564, -14.615], [3.386, 6.881, -14.533], [-0.574, 8.955, -14.465], [-1.939, 6.24, -14.474], [2.019, 4.197, -14.447], [-3.316, 3.547, -14.231], [-3.136, 9.054, -13.182], [-4.425, 6.292, -13.15], [1.08, 7.043, -13.081], [-0.435, 4.367, -13.039], [-5.935, 3.774, -12.962], [-1.548, 1.631, -12.903], [1.056, 2.388, -12.133], [-1.401, 7.336, -12.052], [-0.246, 9.936, -11.949], [3.603, 7.256, -11.884], [-5.619, 8.823, -11.647], [-2.79, 4.589, -11.652], [-3.636, 7.309, -10.878], [0.19, 5.769, -10.825], [-2.689, 9.775, -10.487], [-1.922, 1.889, -10.262], [-5.546, 5.774, -10.126], [-1.788, 6.115, -9.367], [2.875, 6.058, -9.294], [-6.06, 3.825, -8.731], [-2.108, 3.831, -8.608], [-6.01, 7.833, -8.58], [1.996, 8.173, -8.466], [-1.936, 8.265, -8.337], [-4.128, 3.95, -7.169], [-7.968, 4.087, -7.146], [-0.008, 3.961, -7.179], [-4.014, 7.998, -7.06], [0.048, 8.086, -6.986], [0.006, 10.082, -5.626], [-4.021, 5.959, -5.701], [-4.029, 10.071, -5.712], [0.011, 2.025, -5.676], [0.0, 5.982, -5.724], [2.007, 6.021, -4.257], [-2.007, 2.007, -4.257], [-2.007, 6.021, -4.257], [-2.007, 10.034, -4.257], [-6.021, 6.021, -4.257], [2.007, 8.028, -2.838], [-2.007, 4.014, -2.838], [-2.007, 8.028, -2.838], [-6.021, 4.014, -2.838], [2.007, 4.014, -2.838], [-4.014, 8.028, -1.419], [4.014, 8.028, -1.419], [0.0, 4.014, -1.419], [0.0, 8.028, -1.419], [-4.014, 4.014, -1.419], [-4.014, 10.034, 0.0], [0.0, 2.007, 0.0], [0.0, 6.021, 0.0], [-4.014, 2.007, 0.0], [-4.014, 6.021, 0.0], [-2.007, 6.021, 1.419], [-2.007, 10.034, 1.419], [-6.021, 6.021, 1.419], [2.007, 6.021, 1.419], [-2.007, 2.007, 1.419], [-2.007, 8.028, 2.838], [-6.021, 4.014, 2.838], [2.007, 4.014, 2.838], [2.007, 8.028, 2.838], [-2.007, 4.014, 2.838], [0.0, 4.014, 4.257], [0.0, 8.028, 4.257], [-4.014, 4.014, 4.257], [-4.014, 8.028, 4.257], [0.0, 0.0, 4.257], [0.016, 6.023, 5.688], [-4.067, 2.0, 5.683], [-4.003, 6.018, 5.666], [-4.008, 10.054, 5.693], [0.028, 1.991, 5.703], [-2.039, 1.937, 7.04], [-2.007, 5.977, 7.069], [2.025, 6.149, 7.103], [-5.964, 6.051, 7.123], [-2.041, 10.032, 7.164], [2.037, 4.135, 8.458], [-2.048, 3.922, 8.434], [-1.962, 7.935, 8.512], [-5.993, 4.06, 8.612], [1.955, 8.08, 8.658], [0.016, 3.616, 9.706], [-3.993, 8.079, 9.834], [-3.889, 3.216, 9.908], [-0.072, 0.882, 9.946], [-0.108, 8.414, 10.108], [-5.957, 4.08, 11.32], [-3.06, 9.687, 11.498], [-0.704, 5.117, 11.538], [-4.654, 6.364, 11.547], [-1.97, 1.656, 11.805], [0.632, 2.577, 12.324], [-0.473, 9.973, 12.345], [-1.905, 7.346, 12.459], [-3.132, 4.495, 12.539], [3.671, 7.857, 12.667], [2.184, 5.558, 13.105], [1.089, 8.054, 13.852], [-4.329, 7.494, 13.898], [-5.593, 4.81, 13.933], [-0.279, 5.441, 14.025], [-2.907, 10.077, 14.069], [-1.581, 2.724, 14.103], [-1.347, 8.219, 15.174], [-2.731, 5.555, 15.248], [-4.053, 2.868, 15.264], [1.312, 3.571, 15.293], [0.001, 0.867, 15.305], [2.664, 6.293, 15.537], [-1.113, 3.724, 16.729], [-5.134, 5.731, 16.625], [1.541, 9.053, 16.667], [-2.428, 11.079, 16.719], [0.193, 6.397, 16.715], [-3.782, 8.366, 16.691], [0.453, 1.85, 18.04], [-3.554, 3.834, 18.03], [3.133, 7.212, 18.129], [-0.878, 9.18, 18.014], [1.775, 4.521, 18.078], [-2.222, 6.508, 18.032], [-6.0, 3.96, 19.346], [-1.983, 1.978, 19.395], [-3.317, 9.32, 19.398], [0.675, 7.325, 19.435], [-4.685, 6.621, 19.323], [-0.65, 4.649, 19.49], [-0.412, 10.14, 20.762], [3.62, 8.142, 20.784], [-1.746, 7.423, 20.763], [2.223, 5.451, 20.807], [-3.083, 4.808, 20.804], [0.941, 2.796, 20.806]]}, "structure_relaxed_in_r2scan": {"lattice_angstrom": [[4.014, 8.028, 0.0], [-8.028, 4.014, 0.0], [3.064, 2.037, 36.566]], "species": ["Nb", "Nb", "Nb", "Nb", "Nb", "Nb", "Nb", "Nb", "Nb", "Nb", "Nb", "Nb", "As", "Nb", "As", "As", "Nb", "Nb", "As", "As", "Nb", "Al", "Al", "Al", "Al", "As", "As", "As", "As", "As", "Al", "Al", "Al", "Al", "Al", "As", "As", "As", "As", "As", "Al", "Al", "Al", "Al", "Al", "As", "As", "As", "As", "As", "Al", "Al", "Al", "Al", "Al", "As", "As", "As", "As", "As", "Al", "Al", "Al", "Al", "Al", "As", "As", "As", "As", "As", "Al", "Al", "Al", "Al", "Al", "As", "As", "As", "As", "As", "Al", "Al", "Al", "Al", "Al", "As", "As", "As", "As", "As", "Al", "Al", "Al", "Al", "Al", "Al", "As", "As", "As", "As", "Nb", "Nb", "Nb", "Nb", "Nb", "As", "Nb", "Nb", "Nb", "Nb", "Nb", "Nb", "Nb", "Nb", "Nb", "Nb", "Nb", "Nb", "Nb", "Nb", "Nb", "Nb", "Nb", "Nb", "Nb", "Nb", "Nb", "Nb", "Nb", "Nb", "Nb", "Nb", "Nb", "Nb", "Nb", "Nb", "Nb", "Nb", "Nb", "Nb", "Nb", "Nb"], "cartesian_positions_angstrom": [[0.751, 1.548, -14.627], [3.417, 6.84, -14.569], [-0.56, 8.898, -14.519], [-1.911, 6.204, -14.493], [2.039, 4.18, -14.495], [-3.272, 3.504, -14.311], [-3.071, 9.05, -13.214], [-4.382, 6.295, -13.242], [1.092, 7.089, -13.123], [-0.456, 4.384, -13.028], [-5.853, 3.737, -13.08], [-1.53, 1.641, -12.941], [1.123, 2.417, -12.154], [-1.42, 7.31, -12.014], [-0.251, 9.86, -11.973], [3.686, 7.321, -11.951], [-5.576, 8.901, -11.867], [-2.865, 4.507, -11.769], [-3.71, 7.279, -10.91], [0.327, 5.851, -10.831], [-2.714, 9.737, -10.521], [-1.932, 1.925, -10.261], [-5.719, 5.999, -9.97], [-1.753, 6.086, -9.47], [2.68, 6.025, -9.43], [-6.063, 3.858, -8.783], [-2.087, 3.85, -8.604], [-6.034, 7.904, -8.379], [2.013, 8.168, -8.492], [-1.968, 8.203, -8.354], [-4.135, 3.956, -7.202], [-7.956, 4.077, -7.168], [-0.053, 3.968, -7.086], [-3.999, 7.988, -6.991], [0.042, 8.084, -7.021], [0.004, 10.082, -5.645], [-4.015, 5.933, -5.682], [-4.017, 10.082, -5.694], [-0.0, 1.994, -5.654], [-0.008, 6.011, -5.696], [2.007, 6.021, -4.257], [-2.007, 2.007, -4.257], [-2.007, 6.021, -4.257], [-2.007, 10.034, -4.257], [-6.021, 6.021, -4.257], [2.007, 8.028, -2.838], [-2.007, 4.014, -2.838], [-2.007, 8.028, -2.838], [-6.021, 4.014, -2.838], [2.007, 4.014, -2.838], [-4.014, 8.028, -1.419], [4.014, 8.028, -1.419], [0.0, 4.014, -1.419], [0.0, 8.028, -1.419], [-4.014, 4.014, -1.419], [-4.014, 10.034, 0.0], [0.0, 2.007, 0.0], [0.0, 6.021, 0.0], [-4.014, 2.007, 0.0], [-4.014, 6.021, 0.0], [-2.007, 6.021, 1.419], [-2.007, 10.034, 1.419], [-6.021, 6.021, 1.419], [2.007, 6.021, 1.419], [-2.007, 2.007, 1.419], [-2.007, 8.028, 2.838], [-6.021, 4.014, 2.838], [2.007, 4.014, 2.838], [2.007, 8.028, 2.838], [-2.007, 4.014, 2.838], [0.0, 4.014, 4.257], [0.0, 8.028, 4.257], [-4.014, 4.014, 4.257], [-4.014, 8.028, 4.257], [0.0, 0.0, 4.257], [0.014, 6.022, 5.681], [-4.069, 1.997, 5.675], [-4.008, 6.02, 5.659], [-4.012, 10.05, 5.686], [0.033, 1.99, 5.699], [-2.038, 1.911, 7.038], [-2.011, 5.972, 7.065], [2.019, 6.125, 7.103], [-5.959, 6.037, 7.136], [-2.043, 10.022, 7.162], [2.037, 4.124, 8.475], [-2.043, 3.912, 8.407], [-1.966, 7.93, 8.511], [-5.99, 4.04, 8.606], [1.951, 8.053, 8.649], [-0.001, 3.574, 9.708], [-3.985, 8.078, 9.852], [-3.85, 3.205, 9.915], [-0.091, 0.854, 9.957], [-0.101, 8.363, 10.139], [-5.93, 4.098, 11.299], [-2.999, 9.69, 11.483], [-0.8, 5.055, 11.546], [-4.698, 6.4, 11.576], [-1.945, 1.616, 11.786], [0.683, 2.493, 12.33], [-0.449, 10.007, 12.348], [-1.845, 7.358, 12.48], [-3.174, 4.559, 12.602], [3.719, 7.835, 12.645], [2.205, 5.535, 13.07], [1.097, 8.062, 13.853], [-4.294, 7.499, 13.938], [-5.594, 4.824, 13.937], [-0.269, 5.452, 14.024], [-2.888, 10.097, 14.08], [-1.554, 2.775, 14.035], [-1.323, 8.271, 15.239], [-2.7, 5.61, 15.275], [-4.02, 2.931, 15.293], [1.338, 3.614, 15.281], [0.021, 0.914, 15.286], [2.677, 6.324, 15.493], [-1.112, 3.737, 16.68], [-5.114, 5.755, 16.639], [1.559, 9.089, 16.669], [-2.438, 11.102, 16.719], [0.206, 6.42, 16.704], [-3.769, 8.417, 16.69], [0.448, 1.855, 18.013], [-3.554, 3.851, 18.011], [3.133, 7.223, 18.092], [-0.878, 9.208, 17.991], [1.775, 4.528, 18.047], [-2.216, 6.537, 18.029], [-6.0, 3.983, 19.33], [-1.994, 1.986, 19.354], [-3.319, 9.327, 19.369], [0.68, 7.331, 19.407], [-4.689, 6.637, 19.31], [-0.64, 4.634, 19.434], [-0.404, 10.123, 20.718], [3.582, 8.148, 20.744], [-1.764, 7.407, 20.714], [2.212, 5.42, 20.78], [-3.091, 4.793, 20.719], [0.926, 2.776, 20.755]]}}, {"contact_face": "(211)", "contact_strains_percent": [4.2, -0.8], "area_angstrom2": 96.7, "formula": "Al48As54Nb65", "electron_barrier_eV": 0.88, "hole_barrier_eV": 1.11, "interface_energy_J_per_m2": 0.75, "rough_electron_barriers_at_the_semiconductors_upper_and_lower_faces_from_the_field_in_its_middle_eV": [0.73, 1.03], "k_mesh": [6, 2, 1], "largest_force_eV_per_angstrom": 0.085, "relaxation_settled": true, "thickest_mixed_layer_angstrom": 1.0, "contact_atoms": 65, "contact_atoms_over_3.6_angstrom_from_the_semiconductors": 34, "structure_from_the_learned_potential": {"lattice_angstrom": [[4.014, 4.014, 0.0], [-12.041, 12.041, 0.0], [-3.942, 2.815, 35.889]], "species": ["Nb", "Nb", "Nb", "Nb", "Nb", "Nb", "Nb", "Nb", "Nb", "Nb", "Nb", "Nb", "Nb", "Nb", "As", "Nb", "Nb", "Nb", "Nb", "Nb", "Nb", "As", "As", "As", "As", "As", "Al", "Al", "Al", "Al", "Al", "Al", "As", "As", "As", "As", "As", "As", "Al", "Al", "Al", "Al", "Al", "Al", "As", "As", "As", "As", "As", "As", "Al", "Al", "Al", "Al", "Al", "Al", "As", "As", "As", "As", "As", "As", "Al", "Al", "Al", "Al", "Al", "Al", "As", "As", "As", "As", "As", "As", "Al", "Al", "Al", "Al", "Al", "Al", "As", "As", "As", "As", "As", "As", "Al", "Al", "Al", "Al", "Al", "Al", "As", "As", "As", "As", "As", "As", "Al", "Al", "Al", "Al", "Al", "Al", "As", "As", "As", "As", "As", "As", "Al", "Al", "Al", "Al", "Al", "Al", "As", "As", "Nb", "Nb", "As", "As", "Nb", "As", "As", "Nb", "Nb", "Nb", "Nb", "Nb", "Nb", "Nb", "Nb", "Nb", "Nb", "Nb", "Nb", "Nb", "Nb", "Nb", "Nb", "Nb", "Nb", "Nb", "Nb", "Nb", "Nb", "Nb", "Nb", "Nb", "Nb", "Nb", "Nb", "Nb", "Nb", "Nb", "Nb", "Nb", "Nb", "Nb", "Nb", "Nb", "Nb", "Nb", "Nb", "Nb", "Nb"], "cartesian_positions_angstrom": [[-10.678, 11.218, -15.209], [-7.778, 10.595, -14.947], [2.536, 3.74, -14.905], [-4.907, 10.032, -14.751], [-3.158, 4.809, -14.671], [-0.316, 4.247, -14.733], [-1.991, 9.451, -14.641], [-8.141, 13.118, -13.877], [-0.707, 6.684, -13.481], [-3.471, 7.261, -13.44], [-5.34, 12.598, -13.59], [1.112, 1.55, -13.613], [-6.408, 7.966, -13.417], [-1.803, 2.148, -13.447], [-9.646, 11.216, -12.833], [-8.431, 15.37, -12.355], [-7.024, 10.638, -12.254], [0.843, 3.929, -12.188], [-4.912, 5.149, -12.03], [-4.047, 9.899, -12.059], [-2.042, 4.424, -11.858], [-4.918, 7.586, -11.242], [-8.05, 8.435, -11.299], [0.192, 6.341, -11.144], [-0.291, 1.749, -11.249], [-7.591, 13.068, -11.289], [-2.448, 6.946, -10.852], [-9.906, 14.047, -10.274], [-9.735, 9.848, -9.913], [-5.617, 10.068, -9.798], [-2.637, 10.224, -9.726], [1.997, 5.991, -9.484], [-1.97, 4.23, -8.704], [-9.99, 12.026, -8.715], [-2.023, 8.081, -8.645], [1.974, 3.802, -8.49], [-5.961, 12.026, -8.321], [-6.112, 8.139, -8.298], [-3.975, 4.011, -7.243], [-11.99, 12.007, -7.17], [-8.066, 12.076, -7.128], [-0.068, 4.008, -7.123], [-4.002, 7.987, -7.099], [-8.051, 8.072, -6.878], [-8.044, 10.13, -5.618], [-8.027, 14.061, -5.693], [-4.006, 5.968, -5.711], [-4.0, 9.986, -5.642], [-0.01, 1.978, -5.72], [0.008, 6.041, -5.728], [-6.021, 6.021, -4.257], [-6.021, 10.034, -4.257], [-2.007, 2.007, -4.257], [-2.007, 6.021, -4.257], [-10.034, 10.034, -4.257], [2.007, 2.007, -4.257], [-6.021, 8.028, -2.838], [-6.021, 12.041, -2.838], [-2.007, 4.014, -2.838], [-2.007, 8.028, -2.838], [-10.034, 12.041, -2.838], [2.007, 4.014, -2.838], [-4.014, 4.014, -1.419], [-4.014, 8.028, -1.419], [0.0, 0.0, -1.419], [0.0, 4.014, -1.419], [-8.028, 8.028, -1.419], [-8.028, 12.041, -1.419], [-4.014, 6.021, 0.0], [-4.014, 10.034, 0.0], [0.0, 2.007, 0.0], [0.0, 6.021, 0.0], [-8.028, 10.034, 0.0], [-8.028, 14.048, 0.0], [-2.007, 2.007, 1.419], [-2.007, 6.021, 1.419], [-10.034, 10.034, 1.419], [2.007, 2.007, 1.419], [-6.021, 6.021, 1.419], [-6.021, 10.034, 1.419], [-2.007, 4.014, 2.838], [-2.007, 8.028, 2.838], [-10.034, 12.041, 2.838], [2.007, 4.014, 2.838], [-6.021, 8.028, 2.838], [-6.021, 12.041, 2.838], [0.0, 0.0, 4.257], [0.0, 4.014, 4.257], [-8.028, 8.028, 4.257], [-8.028, 12.041, 4.257], [-4.014, 4.014, 4.257], [-4.014, 8.028, 4.257], [0.031, 1.977, 5.684], [0.009, 6.015, 5.651], [-8.004, 10.026, 5.74], [-7.977, 14.042, 5.69], [-4.111, 6.052, 5.676], [-4.038, 10.052, 5.719], [-2.049, 6.154, 6.948], [2.018, 5.871, 7.067], [-9.983, 13.996, 7.09], [-6.086, 6.091, 7.173], [-5.999, 13.992, 7.164], [-6.007, 10.026, 7.195], [-2.124, 4.057, 8.126], [-9.802, 12.011, 8.513], [2.156, 3.871, 8.589], [-2.111, 8.056, 8.556], [-5.968, 8.067, 8.73], [-5.901, 12.021, 8.708], [-0.104, 4.021, 9.359], [-3.972, 4.115, 9.655], [-7.875, 12.149, 10.197], [-3.956, 7.845, 10.235], [-7.963, 7.972, 10.259], [-10.489, 12.888, 10.628], [0.19, 6.062, 10.853], [-0.665, 2.015, 10.81], [1.861, 3.733, 11.545], [-5.544, 9.88, 11.582], [-3.353, 5.531, 11.561], [-8.23, 10.225, 11.818], [-1.06, 4.246, 12.055], [-7.624, 15.035, 12.058], [-2.919, 9.379, 12.13], [-8.834, 12.87, 12.832], [-6.036, 12.397, 12.791], [-7.226, 7.861, 12.917], [-1.428, 6.891, 12.977], [-4.457, 7.308, 13.044], [1.531, 6.076, 13.073], [0.448, 1.505, 13.116], [-4.759, 9.789, 14.265], [2.879, 3.392, 14.311], [-3.035, 4.656, 14.251], [-7.502, 10.32, 14.351], [-10.34, 10.789, 14.344], [-1.911, 9.204, 14.487], [0.004, 4.05, 14.39], [-5.061, 12.201, 15.626], [-6.263, 7.66, 15.696], [-7.83, 12.735, 15.632], [-1.531, 1.865, 15.682], [1.401, 1.243, 15.681], [-0.503, 6.537, 15.599], [-3.402, 7.069, 15.646], [-6.563, 10.076, 17.092], [-3.767, 9.522, 17.056], [-9.357, 10.602, 17.074], [0.953, 3.733, 16.942], [-8.189, 15.174, 17.0], [-2.006, 4.373, 16.923], [-4.894, 4.954, 17.053], [-8.095, 7.928, 18.436], [-5.283, 7.381, 18.42], [-6.892, 12.499, 18.445], [-0.584, 1.595, 18.243], [-9.724, 13.053, 18.37], [0.451, 6.24, 18.154], [-2.442, 6.824, 18.327], [-5.618, 9.814, 19.774], [-2.782, 9.258, 19.752], [-8.457, 10.358, 19.805], [1.9, 3.473, 19.57], [-7.28, 14.94, 19.736], [-1.065, 4.105, 19.441], [-3.939, 4.682, 19.643]]}, "structure_relaxed_in_r2scan": {"lattice_angstrom": [[4.014, 4.014, 0.0], [-12.041, 12.041, 0.0], [-4.026, 2.708, 35.792]], "species": ["Nb", "Nb", "Nb", "Nb", "Nb", "Nb", "Nb", "Nb", "Nb", "Nb", "Nb", "Nb", "Nb", "Nb", "As", "Nb", "Nb", "Nb", "Nb", "Nb", "Nb", "As", "As", "As", "As", "As", "Al", "Al", "Al", "Al", "Al", "Al", "As", "As", "As", "As", "As", "As", "Al", "Al", "Al", "Al", "Al", "Al", "As", "As", "As", "As", "As", "As", "Al", "Al", "Al", "Al", "Al", "Al", "As", "As", "As", "As", "As", "As", "Al", "Al", "Al", "Al", "Al", "Al", "As", "As", "As", "As", "As", "As", "Al", "Al", "Al", "Al", "Al", "Al", "As", "As", "As", "As", "As", "As", "Al", "Al", "Al", "Al", "Al", "Al", "As", "As", "As", "As", "As", "As", "Al", "Al", "Al", "Al", "Al", "Al", "As", "As", "As", "As", "As", "As", "Al", "Al", "Al", "Al", "Al", "Al", "As", "As", "Nb", "Nb", "As", "As", "Nb", "As", "As", "Nb", "Nb", "Nb", "Nb", "Nb", "Nb", "Nb", "Nb", "Nb", "Nb", "Nb", "Nb", "Nb", "Nb", "Nb", "Nb", "Nb", "Nb", "Nb", "Nb", "Nb", "Nb", "Nb", "Nb", "Nb", "Nb", "Nb", "Nb", "Nb", "Nb", "Nb", "Nb", "Nb", "Nb", "Nb", "Nb", "Nb", "Nb", "Nb", "Nb", "Nb", "Nb"], "cartesian_positions_angstrom": [[-10.732, 11.269, -15.201], [-7.824, 10.645, -14.957], [2.506, 3.786, -14.958], [-4.922, 10.058, -14.775], [-3.12, 4.868, -14.682], [-0.294, 4.312, -14.769], [-1.985, 9.485, -14.628], [-8.172, 13.129, -13.832], [-0.698, 6.737, -13.485], [-3.461, 7.29, -13.461], [-5.366, 12.595, -13.641], [1.132, 1.597, -13.644], [-6.412, 7.989, -13.455], [-1.794, 2.175, -13.474], [-9.702, 11.184, -12.84], [-8.474, 15.372, -12.374], [-7.103, 10.666, -12.241], [0.848, 3.907, -12.199], [-4.897, 5.142, -12.038], [-4.076, 9.913, -12.066], [-2.005, 4.413, -11.828], [-4.904, 7.584, -11.256], [-8.067, 8.438, -11.334], [0.225, 6.294, -11.165], [-0.293, 1.74, -11.252], [-7.667, 13.11, -11.19], [-2.473, 6.925, -10.867], [-9.948, 14.067, -10.236], [-9.757, 9.85, -9.894], [-5.656, 10.044, -9.804], [-2.622, 10.235, -9.74], [2.008, 5.996, -9.493], [-1.972, 4.237, -8.698], [-9.995, 12.027, -8.685], [-2.023, 8.078, -8.667], [1.988, 3.826, -8.447], [-5.948, 12.011, -8.316], [-6.106, 8.13, -8.298], [-3.974, 4.013, -7.246], [-11.987, 11.997, -7.135], [-8.058, 12.063, -7.118], [-0.068, 4.005, -7.115], [-3.99, 7.976, -7.108], [-8.039, 8.06, -6.867], [-8.043, 10.12, -5.609], [-8.024, 14.046, -5.674], [-4.007, 5.965, -5.704], [-3.999, 9.972, -5.636], [-0.008, 1.981, -5.703], [0.004, 6.045, -5.721], [-6.021, 6.021, -4.257], [-6.021, 10.034, -4.257], [-2.007, 2.007, -4.257], [-2.007, 6.021, -4.257], [-10.034, 10.034, -4.257], [2.007, 2.007, -4.257], [-6.021, 8.028, -2.838], [-6.021, 12.041, -2.838], [-2.007, 4.014, -2.838], [-2.007, 8.028, -2.838], [-10.034, 12.041, -2.838], [2.007, 4.014, -2.838], [-4.014, 4.014, -1.419], [-4.014, 8.028, -1.419], [0.0, 0.0, -1.419], [0.0, 4.014, -1.419], [-8.028, 8.028, -1.419], [-8.028, 12.041, -1.419], [-4.014, 6.021, 0.0], [-4.014, 10.034, 0.0], [0.0, 2.007, 0.0], [0.0, 6.021, 0.0], [-8.028, 10.034, 0.0], [-8.028, 14.048, 0.0], [-2.007, 2.007, 1.419], [-2.007, 6.021, 1.419], [-10.034, 10.034, 1.419], [2.007, 2.007, 1.419], [-6.021, 6.021, 1.419], [-6.021, 10.034, 1.419], [-2.007, 4.014, 2.838], [-2.007, 8.028, 2.838], [-10.034, 12.041, 2.838], [2.007, 4.014, 2.838], [-6.021, 8.028, 2.838], [-6.021, 12.041, 2.838], [0.0, 0.0, 4.257], [0.0, 4.014, 4.257], [-8.028, 8.028, 4.257], [-8.028, 12.041, 4.257], [-4.014, 4.014, 4.257], [-4.014, 8.028, 4.257], [0.025, 1.98, 5.685], [0.016, 6.018, 5.641], [-7.992, 10.028, 5.729], [-7.974, 14.045, 5.688], [-4.115, 6.052, 5.667], [-4.028, 10.055, 5.708], [-2.045, 6.164, 6.937], [2.011, 5.871, 7.085], [-9.984, 14.012, 7.098], [-6.083, 6.1, 7.183], [-5.982, 13.993, 7.162], [-5.99, 10.048, 7.192], [-2.148, 4.076, 8.113], [-9.736, 12.021, 8.496], [2.129, 3.884, 8.61], [-2.119, 8.057, 8.55], [-5.953, 8.09, 8.723], [-5.856, 12.028, 8.716], [-0.142, 4.046, 9.381], [-3.981, 4.14, 9.676], [-7.818, 12.148, 10.201], [-3.944, 7.809, 10.252], [-7.91, 8.074, 10.281], [-10.481, 12.82, 10.613], [0.203, 6.082, 10.847], [-0.644, 2.016, 10.818], [1.894, 3.766, 11.558], [-5.562, 9.879, 11.612], [-3.346, 5.514, 11.613], [-8.269, 10.234, 11.802], [-1.014, 4.256, 12.075], [-7.607, 14.982, 11.988], [-2.877, 9.424, 12.066], [-8.786, 12.854, 12.812], [-5.997, 12.399, 12.798], [-7.195, 7.889, 12.933], [-1.392, 6.943, 12.982], [-4.376, 7.383, 13.041], [1.54, 6.056, 13.084], [0.544, 1.492, 13.089], [-4.731, 9.797, 14.277], [2.915, 3.391, 14.259], [-3.01, 4.632, 14.277], [-7.519, 10.34, 14.339], [-10.309, 10.796, 14.323], [-1.891, 9.218, 14.487], [0.037, 4.031, 14.413], [-5.064, 12.191, 15.636], [-6.248, 7.682, 15.677], [-7.821, 12.731, 15.621], [-1.506, 1.834, 15.625], [1.433, 1.236, 15.637], [-0.516, 6.508, 15.579], [-3.44, 7.053, 15.63], [-6.604, 10.105, 17.088], [-3.811, 9.532, 17.022], [-9.359, 10.609, 17.024], [0.952, 3.718, 16.887], [-8.188, 15.148, 16.924], [-2.049, 4.318, 16.869], [-4.936, 4.939, 16.99], [-8.133, 7.932, 18.394], [-5.354, 7.365, 18.355], [-6.932, 12.487, 18.41], [-0.681, 1.563, 18.156], [-9.794, 13.025, 18.288], [0.412, 6.202, 18.067], [-2.496, 6.824, 18.249], [-5.67, 9.815, 19.714], [-2.85, 9.253, 19.679], [-8.513, 10.324, 19.732], [1.799, 3.409, 19.48], [-7.37, 14.868, 19.648], [-1.137, 4.067, 19.356], [-4.008, 4.646, 19.489]]}}], "notes_on_the_results": {"notes": ["in cells 1, 2, 3 and 4 the two interfaces together are rich in the semiconductor's anions, as the search could choose among a face's endings and add atoms; a real contact with fewer to draw on could have another barrier", "the chemical potentials given are in the middle of the range that the two crystals allow; the search could add or remove atoms at those, as if from a reservoir, and the interface energy includes what that gained; had the two crystals been their only source, with pure elements left over, the same cells would give about 1.0 J/m², or less if those elements reacted in turn", "in 3 of its 4 cells the two crystals have mixed, so the interface isn't abrupt: the barrier there is that of the mixed layer found, and not of the contact's own crystal and face, and the interface energy includes the heat of that reaction, as far as this thin cell and short search let it go"]}, "run_times": ["structure search with the learned potential PET-MAD, 7 runs (89 to 167 atoms): 314 to 674 s each on 16 vCPUs (AMD EPYC).", "r²SCAN relaxation in our DFT code, 4 runs (89 to 167 atoms): 114 to 255 s each on 16 vCPUs (AMD EPYC).", "r²SCAN single point in our DFT code (89 atoms): 425 s on 16 vCPUs (Intel Xeon).", "r²SCAN single point in our DFT code, 2 runs (142 atoms): 140 to 231 s each on 16 vCPUs (AMD EPYC).", "r²SCAN single point in our DFT code (167 atoms): 153 s on 60 vCPUs (Intel Xeon)."]}